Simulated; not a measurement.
{"formula": "Ba3SrNb2O9", "space_group": "P-3m1", "property": "electric field gradients and quadrupole couplings", "method": {"name": "r²SCAN", "program": "dft", "known_error": "In our tests on 74 crystals, 83 quadrupole couplings of various elements lay typically 10% from the measured ones, and within 25% four times in five, though small ones can be far off."}, "notes": ["The gradients are for atoms at rest. Vzz is the tensor's principal value of largest size. A coupling is the size of eQVzz/h, for the isotope's tabulated quadrupole moment Q (Stone, IAEA, INDC(NDS)-0833, 2021). A site's number counts its element's sites in the structure's order.", "The remaining notes are on the crystal's structure and ground state.", "A real form can lie above another if it is made at high pressure or temperature. DFT can also misrank two forms, as r²SCAN puts rutile above anatase, and hcp Co above bcc.", "In a wide-gap oxide of Ti, V, Nb, Ta, Mo or W, the gap in r²SCAN is typically 0 to 15% below the measured edge of absorption, by our tests."], "structure": {"cell": {"a": 5.958, "c": 7.644}, "sites": [["Ba", "1a", 0, 0, 0], ["Ba", "2d", "1/3", "2/3", 0.2971], ["Sr", "1b", 0, 0, 0.5], ["Nb", "2d", "1/3", "2/3", 0.8322], ["O", "3e", 0.5, 0, 0], ["O", "6i", 0.1771, 0.8229, 0.7023]], "relaxed_in": "r²SCAN", "starting_structure": "a calculated one from the Materials Project"}, "values": {"sites": {"Ba1": {"Vzz_1e21_V_per_m2": 0.25, "asymmetry": 0.0, "isotope": "137Ba", "quadrupole_coupling_size_MHz": 1.44, "highest_NQR_line_MHz": 0.719}, "Ba2": {"Vzz_1e21_V_per_m2": 4.89, "asymmetry": 0.0, "isotope": "137Ba", "quadrupole_coupling_size_MHz": 27.9, "highest_NQR_line_MHz": 13.9}, "Sr": {"Vzz_1e21_V_per_m2": -8.93, "asymmetry": 0.0, "isotope": "87Sr", "quadrupole_coupling_size_MHz": 65.8, "highest_NQR_line_MHz": 11.0}, "Nb": {"Vzz_1e21_V_per_m2": 2.89, "asymmetry": 0.0, "Vzz_axis": "along c", "isotope": "93Nb", "quadrupole_coupling_size_MHz": 22.3, "highest_NQR_line_MHz": 3.72}, "O1": {"Vzz_1e21_V_per_m2": 2.22, "asymmetry": 0.24, "isotope": "17O", "quadrupole_coupling_size_MHz": 1.37, "highest_NQR_line_MHz": 0.407}, "O2": {"Vzz_1e21_V_per_m2": -2.17, "asymmetry": 0.12, "isotope": "17O", "quadrupole_coupling_size_MHz": 1.35, "highest_NQR_line_MHz": 0.403}}}, "ground_state": {"method": "r²SCAN", "program": "dft", "energy_above_hull_meV_per_atom": 8, "magnetic_order": "none"}, "notes_on_the_results": {"notes": ["By Löwdin's projections, Nb's d orbitals hold 3.09 electrons, and dxy + dx²−y² − (dxz + dyz)/2 − dz² is +0.03, with z along the axis of Vzz. These counts move charge from anions to cations, so they compare only between sites with like neighbours, and to about 0.03 electron. A positive imbalance makes Vzz more positive, but uneven p orbitals, which aren't counted, often outweigh it.", "The remaining notes are on the crystal's structure and ground state.", "The crystal lies 8 meV per atom above another structure of this formula, a measured one (COD 2020161) in space group P6_3/m."]}, "run_times": {"this_property": ["r²SCAN single point with electric field gradients (15 atoms, 240 k-points): 7 s on 4 vCPUs (AMD EPYC).", "r²SCAN single point (15 atoms, 240 k-points): 9 s on 4 vCPUs (AMD EPYC).", "Together these used 64 vCPU-seconds."]}}